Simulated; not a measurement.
{"formula": "CuI", "space_group": "F-43m", "property": "the optical frequencies, with the atoms that move in each", "method": {"name": "lattice dynamics at Γ, starting from the crystal as relaxed in PBE", "program": "our DFT code", "run_in": "PBE", "as_run": ["Our DFT code calculated the vibrations at Γ by perturbation theory in PBE, for the relaxed crystal."], "in_general": "The harmonic frequencies at the zone centre of the primitive cell are calculated in the ground state's own method and magnetic order, for a metal or an insulator. They leave out the longitudinal shift, anharmonicity and the rest of the zone, so they can't show that a crystal is stable. Against 15 or more crystals' measurements, r²SCAN's and HSE06's highest frequency was typically 2 or 3% off, more if soft. Our DFT code gives the force constants, or VASP the forces on displaced atoms, from which our own scripts take them. The scripts impose the crystal's symmetry and the acoustic sum rule, and find the modes."}, "notes": ["Our DFT code calculated the vibrations at Γ by perturbation theory in PBE, for the relaxed crystal."], "structure": {"cell": {"a": 6.079}, "sites": [["Cu", "4a", 0, 0, 0], ["I", "4c", 0.25, 0.25, 0.25]], "relaxed_in": "PBE", "starting_structure": "a measured one from the Crystallography Open Database"}, "values": {"lowest_optical_vibration_at_Γ_in_cm⁻¹": 122, "highest_vibration_at_Γ_without_the_longitudinal_shift_in_cm⁻¹": 122}, "notes_on_the_results": {"notes": ["Optical vibrations at Γ in cm⁻¹: 122 (×3). Its kinetic energy is 67% Cu and 33% I. In a polar crystal these are the transverse frequencies.", "Each element's frequency in cm⁻¹, if one of its atoms moved in every primitive cell, all in step, with the other atoms held, as a root mean square over sites and directions: Cu 100 and I 71. The root mean square of all the frequencies at Γ, with the three acoustic ones as zero, is 87 cm⁻¹."]}, "run_times": {"this_calculation": ["Our DFT code, PBE DFPT Γ-point phonons with their ground state (2 atoms, 7×7×7 k-mesh): 4 s on 4 vCPUs (Intel Xeon)."]}}